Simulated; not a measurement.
{"formula": "Sr2CaTaO6", "space_group": "C2/m", "property": "plasma frequency and Fermi velocity", "method": {"name": "r²SCAN", "program": "The DFT code and BoltzTraP2 26.3.1", "known_error": "In our tests on 28 metals, its plasma frequencies missed the measured ones by 13% in the median and were mostly too high, most of all in the magnets Fe and FeSn, at 1.7 and 2.6 times the measured."}, "notes": ["BoltzTraP2 interpolated the bands from 1098 irreducible k-points. The sums over the Fermi surface are at 300 K, without spin–orbit coupling. The plasma frequency is Drude's, unscreened. All electrons are taken to have one mean free path λ, which isn't calculated. Correlations that make electrons heavier are left out.", "These are the figures of the magnetic order that is given, and can change much with that order.", "The remaining notes are on the crystal's structure and ground state.", "r²SCAN can give a metal moments that are too large, or that the real one lacks, and can choose the wrong order."], "caution": "The crystal's structure or ground state is in some doubt; see the notes after the results.", "structure": {"cell": {"a": 10.104, "b": 5.893, "c": 5.895, "beta": 124.76}, "sites": [["Sr", "4i", 0.2471, 0, 0.7289], ["Ca", "2a", 0, 0, 0], ["Ta", "2d", 0, 0.5, 0.5], ["O", "4i", 0.272, 0, 0.1742], ["O", "8j", 0.0552, 0.2646, 0.326]], "relaxed_in": "r²SCAN", "starting_structure": "a calculated one from the Alexandria database"}, "values": {"plasma_frequency_eV": 0.86, "rms_fermi_velocity_1e5_m_per_s": 0.85, "resistivity_times_mean_free_path_1e-16_ohm_m2": 61.8, "lowest_plasma_frequency_eV": 0.74, "highest_plasma_frequency_eV": 0.98, "resistivity_times_mean_free_path_along_best_axis_1e-16_ohm_m2": 48.7, "resistivity_times_mean_free_path_along_worst_axis_1e-16_ohm_m2": 79.1, "spin_polarisation_of_current_percent": -100}, "ground_state": {"method": "r²SCAN", "program": "dft", "energy_above_hull_meV_per_atom": 102, "magnetic_order": "ferromagnetic"}, "notes_on_the_results": {"notes": ["The plasma frequency is 0.98 eV at 10° from c, 0.84 at 10° from the normal to the bc plane and 0.74 along b, with a root mean square of 0.86.", "The resistivity times λ is 48.7 × 10⁻¹⁶ Ω m² at 13° from c, 65.2 at 13° from the normal to the bc plane and 79.1 along b, with a harmonic mean of 61.8.", "The mean plasma frequency is 0.01 eV for the majority spin and 0.86 eV for the minority spin, which add in squares. In these sums the two spins have 0.00 and 0.56 states per eV and atom. With one relaxation time, the current's spin polarisation is 100%, in favour of the minority spin.", "The remaining notes are on the crystal's structure and ground state.", "The crystal's carriers and moments are those of holes in its anions' p bands. A functional without exact exchange spreads such holes too far, and so can a hybrid on the same symmetric structure. A real crystal would probably trap them, on single anions or in bonds between two, and not be a magnetic metal."]}, "run_times": {"this_property": ["r²SCAN single point with band energies, 6 runs (10 atoms, 576 k-points, spin-polarised): from 23 s (bands at 150 k-points) to 43 s (bands at 366 k-points) on 16 vCPUs (Intel Xeon), summing to 3.0 min.", "BoltzTraP2, band interpolation and Boltzmann transport, 3 runs (10 atoms, 12 bands): from 5 s (366 irreducible k-points) to 8 s (1,098 irreducible k-points) on 4 vCPUs (AMD EPYC), summing to 19 s.", "Together these used 49 vCPU-minutes."]}}